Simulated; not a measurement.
{"formula": "BaRh3Si6", "space_group": "Cmcm", "property": "electric field gradients and quadrupole couplings", "method": {"name": "r²SCAN", "program": "dft", "known_error": "In our tests on 74 crystals, 83 quadrupole couplings of various elements lay typically 10% from the measured ones, and within 25% four times in five, though small ones can be far off."}, "notes": ["The gradients are for atoms at rest. Vzz is the tensor's principal value of largest size. A coupling is the size of eQVzz/h, for the isotope's tabulated quadrupole moment Q (Stone, IAEA, INDC(NDS)-0833, 2021). A site's number counts its element's sites in the structure's order."], "caution": "Some of these results are doubtful; see the notes after them.", "structure": {"cell": {"a": 7.207, "b": 23.38, "c": 4.155}, "sites": [["Ba", "4c", 0, 0.0817, 0.25], ["Rh", "4c", 0, 0.5386, 0.25], ["Rh", "8g", 0.2027, 0.711, 0.25], ["Si", "4c", 0, 0.2509, 0.25], ["Si", "4c", 0, 0.6345, 0.25], ["Si", "8g", 0.1678, 0.4359, 0.25], ["Si", "8g", 0.1916, 0.829, 0.25]], "relaxed_in": "r²SCAN", "starting_structure": "a guess, made by putting other elements into another crystal's structure, and relaxing or resizing it with learned potentials"}, "values": {"sites": {"Ba": {"Vzz_1e21_V_per_m2": 8.15, "asymmetry": 0.09, "Vzz_axis": "along b", "isotope": "137Ba", "quadrupole_coupling_size_MHz": 46.5, "highest_NQR_line_MHz": 23.3}, "Rh1": {"Vzz_1e21_V_per_m2": -4.29, "asymmetry": 0.23}, "Rh2": {"Vzz_1e21_V_per_m2": 1.89, "asymmetry": 0.47}, "Si1": {"Vzz_1e21_V_per_m2": -4.86, "asymmetry": 0.55}, "Si2": {"Vzz_1e21_V_per_m2": 9.34, "asymmetry": 0.84}, "Si3": {"Vzz_1e21_V_per_m2": -2.16, "asymmetry": 0.7}, "Si4": {"Vzz_1e21_V_per_m2": -4.45, "asymmetry": 0.57}}}, "ground_state": {"method": "r²SCAN", "program": "dft", "energy_above_hull_meV_per_atom": 144, "magnetic_order": "none"}, "notes_on_the_results": {"notes": ["At Rh1, Rh2, Si1, Si2, Si3 and Si4, a coarser mesh of k-points may change the gradient by up to a quarter, or by 0.04 × 10²¹ V/m² where it is small.", "Where the asymmetry is near 1, Vzz's sign and axis say little."]}, "run_times": {"this_property": ["r²SCAN single point with electric field gradients, 2 runs (20 atoms): 8 s (288 k-points) and 19 s (528 k-points) on 16 vCPUs (AMD EPYC)."]}}